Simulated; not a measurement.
{"material": "amorphous Si₀.₈Hf₀.₂O₁.₇₁N₀.₁₉ on 4H-SiC", "family": "amorphous insulators on GaN and silicon carbide", "design": {"channel": "4H-SiC", "host": "Si", "guest": "Hf", "share": 0.2, "nitrogen": 0.1}, "what": "one periodic stack of amorphous Si₀.₈Hf₀.₂O₁.₇₁N₀.₁₉ and 4H-SiC(0001), with two interfaces", "formula": "Hf7C120H24N8O70Si148", "method": "Quenched from the melt with the learned potential PET-MAD, and partly relaxed in r²SCAN with the channel's inner planes held. The barriers use this stack's line-up, HSE06 edges for the channel, and dielectric-dependent PBE0 edges for the vibrating glass. The channel is two mirrored halves, whose backs are capped with hydrogen and face each other across a gap.", "check_against_measurements": {"summary": "Barriers for holes were compared with 18 photoemission values from three groups, mostly of simple oxides on GaN. A change of insulator within one group's values was 0.63 eV off, against 1.03 eV for predicting no change, but among the metal oxides alone it was hardly better than predicting no change. Barriers for electrons failed the same check (1.6 eV off, no better than no change), and oxynitrides, the interface's own dipole and the other properties are unchecked.", "properties": {"barrier for holes": {"bar": "missed, with an error in a change of 0.63 eV, where 0.5 was allowed and predicting no change gives 1.03", "least_change_taken_as_resolved": "0.65 eV"}}, "failed": {"barrier for electrons": "an error in a change of 1.63 eV, against a bar of 0.50 and 1.60 for predicting no change"}}, "known_limit": "Against 12 measured cases on GaN and SiC, ten of this method's conduction edges were within about 0.8 eV, as often high as low. MgO's was about 3 eV too low, and that of an oxide of Al and Ti 1.5 eV too high. So a change in the barrier for electrons between insulators was no better than predicting none.", "caveats": ["By our own rule, a cell is partly crystallised if its cations' strongest Bragg peak is over half a perfect crystal's. Glassy ones have 0.15 to 0.4 of it, and some lie between.", "The hybrid's gaps of these glasses can miss those of real films by about 2 eV either way. Silica's is 9.9 eV against a measured 8.9 (Afanas'ev and Stesmans, 2000), and MgO's barriers on GaN are 2.3 eV for holes and 0.1 for electrons, against a measured 1.2 and 2.8 (Supardan and colleagues, 2019)."], "against_photoemission": "This very pair wasn't compared. In the check's SiO₂ on 4H-SiC, the insulator's conduction edge over the channel's valence edge is 0.13 eV above one group's measured value, and the barrier for holes is 0.88 eV above one group's measured value. Nitrogen moves the valence edge, and this design may miss by another amount.", "quench_ps": 13.8, "partly_crystallised": false, "strongest_bragg_peak_of_the_cations": 0.37, "barriers_ev": {"electrons": 2.888, "holes": 1.528}, "r2scan_gap_at_one_k_point_ev": 1.357, "largest_force_left_ev_angstrom": 0.027, "structure_from_learned_potential": {"lattice_angstrom": [[9.228, 5.328, 0.0], [-9.228, 5.328, 0.0], [0.0, 0.0, 44.807]], "sites_fractional": [["Si", 0.9971, 0.5031, 0.6124], ["Si", 0.1682, 0.8391, 0.6109], ["Si", 0.0003, 0.0027, 0.6079], ["Si", 0.1681, 0.336, 0.6137], ["Si", 0.3345, 0.6701, 0.6111], ["Si", 0.3324, 0.17, 0.6143], ["Si", 0.4992, 0.5013, 0.6114], ["Si", 0.664, 0.8342, 0.6121], ["Si", 0.4994, 0.008, 0.6149], ["Si", 0.6687, 0.3427, 0.6106], ["Si", 0.8362, 0.6736, 0.6102], ["Si", 0.8367, 0.169, 0.613], ["C", 0.1666, 0.6691, 0.5989], ["C", 0.3352, 0.0038, 0.5983], ["C", 0.1663, 0.1709, 0.5976], ["C", 0.3323, 0.5013, 0.5978], ["C", 0.5007, 0.8403, 0.5986], ["C", 0.4993, 0.336, 0.5978], ["C", 0.6666, 0.6695, 0.5977], ["C", 0.8305, 0.0004, 0.5977], ["C", 0.6688, 0.1712, 0.5999], ["C", 0.8358, 0.5065, 0.5962], ["C", 0.0017, 0.8373, 0.5958], ["C", 0.0014, 0.3373, 0.5991], ["Si", 0.1666, 0.6668, 0.5558], ["Si", 0.3342, 0.0009, 0.5561], ["Si", 0.1673, 0.168, 0.5555], ["Si", 0.3326, 0.4994, 0.5556], ["Si", 0.5001, 0.8352, 0.5559], ["Si", 0.4994, 0.3336, 0.5557], ["Si", 0.6664, 0.6669, 0.5554], ["Si", 0.8321, 0.9998, 0.5553], ["Si", 0.6667, 0.167, 0.5564], ["Si", 0.8338, 0.5011, 0.5548], ["Si", 0.0004, 0.8337, 0.5544], ["Si", 0.0003, 0.3341, 0.5561], ["C", 0.1667, 0.5, 0.5415], ["C", 0.3333, 0.8333, 0.5415], ["C", 0.1667, 1.0, 0.5415], ["C", 0.3333, 0.3333, 0.5415], ["C", 0.5, 0.6667, 0.5415], ["C", 0.5, 0.1667, 0.5415], ["C", 0.6667, 0.5, 0.5415], ["C", 0.8333, 0.8333, 0.5415], ["C", 0.6667, 1.0, 0.5415], ["C", 0.8333, 0.3333, 0.5415], ["C", 0.0, 0.6667, 0.5415], ["C", 0.0, 0.1667, 0.5415], ["Si", 0.1667, 0.5, 0.4992], ["Si", 0.3333, 0.8333, 0.4992], ["Si", 0.1667, 1.0, 0.4992], ["Si", 0.3333, 0.3333, 0.4992], ["Si", 0.5, 0.6667, 0.4992], ["Si", 0.5, 0.1667, 0.4992], ["Si", 0.6667, 0.5, 0.4992], ["Si", 0.8333, 0.8333, 0.4992], ["Si", 0.6667, 1.0, 0.4992], ["Si", 0.8333, 0.3333, 0.4992], ["Si", 0.0, 0.6667, 0.4992], ["Si", 0.0, 0.1667, 0.4992], ["C", 0.1667, 0.6667, 0.4851], ["C", 0.3333, 0.0, 0.4851], ["C", 0.1667, 0.1667, 0.4851], ["C", 0.3333, 0.5, 0.4851], ["C", 0.5, 0.8333, 0.4851], ["C", 0.5, 0.3333, 0.4851], ["C", 0.6667, 0.6667, 0.4851], ["C", 0.8333, 0.0, 0.4851], ["C", 0.6667, 0.1667, 0.4851], ["C", 0.8333, 0.5, 0.4851], ["C", 0.0, 0.8333, 0.4851], ["C", 0.0, 0.3333, 0.4851], ["Si", 0.1667, 0.6667, 0.443], ["Si", 0.3333, 0.0, 0.443], ["Si", 0.1667, 0.1667, 0.443], ["Si", 0.3333, 0.5, 0.443], ["Si", 0.5, 0.8333, 0.443], ["Si", 0.5, 0.3333, 0.443], ["Si", 0.6667, 0.6667, 0.443], ["Si", 0.8333, 0.0, 0.443], ["Si", 0.6667, 0.1667, 0.443], ["Si", 0.8333, 0.5, 0.443], ["Si", 0.0, 0.8333, 0.443], ["Si", 0.0, 0.3333, 0.443], ["C", 1.0, 0.5, 0.4291], ["C", 0.1667, 0.8333, 0.4291], ["C", 0.0, 0.0, 0.4291], ["C", 0.1667, 0.3333, 0.4291], ["C", 0.3333, 0.6667, 0.4291], ["C", 0.3333, 0.1667, 0.4291], ["C", 0.5, 0.5, 0.4291], ["C", 0.6667, 0.8333, 0.4291], ["C", 0.5, 1.0, 0.4291], ["C", 0.6667, 0.3333, 0.4291], ["C", 0.8333, 0.6667, 0.4291], ["C", 0.8333, 0.1667, 0.4291], ["Si", 1.0, 0.5, 0.3868], ["Si", 0.1667, 0.8333, 0.3868], ["Si", 0.0, 0.0, 0.3868], ["Si", 0.1667, 0.3333, 0.3868], ["Si", 0.3333, 0.6667, 0.3868], ["Si", 0.3333, 0.1667, 0.3868], ["Si", 0.5, 0.5, 0.3868], ["Si", 0.6667, 0.8333, 0.3868], ["Si", 0.5, 1.0, 0.3868], ["Si", 0.6667, 0.3333, 0.3868], ["Si", 0.8333, 0.6667, 0.3868], ["Si", 0.8333, 0.1667, 0.3868], ["C", 0.1667, 0.6667, 0.3728], ["C", 0.3333, 0.0, 0.3728], ["C", 0.1667, 0.1667, 0.3728], ["C", 0.3333, 0.5, 0.3728], ["C", 0.5, 0.8333, 0.3728], ["C", 0.5, 0.3333, 0.3728], ["C", 0.6667, 0.6667, 0.3728], ["C", 0.8333, 0.0, 0.3728], ["C", 0.6667, 0.1667, 0.3728], ["C", 0.8333, 0.5, 0.3728], ["C", 0.0, 0.8333, 0.3728], ["C", 0.0, 0.3333, 0.3728], ["H", 0.1667, 0.6667, 0.3489], ["H", 0.3333, 0.0, 0.3489], ["H", 0.1667, 0.1667, 0.3489], ["H", 0.3333, 0.5, 0.3489], ["H", 0.5, 0.8333, 0.3489], ["H", 0.5, 0.3333, 0.3489], ["H", 0.6667, 0.6667, 0.3489], ["H", 0.8333, 0.0, 0.3489], ["H", 0.6667, 0.1667, 0.3489], ["H", 0.8333, 0.5, 0.3489], ["H", 0.0, 0.8333, 0.3489], ["H", 0.0, 0.3333, 0.3489], ["Si", 0.9969, 0.4994, 0.9998], ["Si", 0.1662, 0.8389, 0.9998], ["Si", 0.0038, 0.0048, 0.0042], ["Si", 0.1633, 0.3325, 0.001], ["Si", 0.336, 0.67, 0.0006], ["Si", 0.3346, 0.1684, 0.0011], ["Si", 0.4992, 0.4978, 0.9993], ["Si", 0.6618, 0.8324, 0.0018], ["Si", 0.4998, 0.9992, 0.0003], ["Si", 0.6746, 0.3447, 0.9984], ["Si", 0.8305, 0.6758, 0.0011], ["Si", 0.8344, 0.1649, 0.0003], ["C", 0.166, 0.6686, 0.0119], ["C", 0.3341, 0.0012, 0.0141], ["C", 0.1705, 0.1716, 0.0159], ["C", 0.3331, 0.5009, 0.0132], ["C", 0.4983, 0.8347, 0.0157], ["C", 0.5031, 0.3341, 0.013], ["C", 0.6616, 0.6652, 0.015], ["C", 0.8328, 0.9989, 0.015], ["C", 0.668, 0.1711, 0.012], ["C", 0.8363, 0.5081, 0.0138], ["C", 0.0011, 0.8357, 0.0151], ["C", 0.9979, 0.3347, 0.0145], ["Si", 0.1665, 0.6671, 0.0558], ["Si", 0.3335, 0.0, 0.0563], ["Si", 0.1677, 0.1679, 0.0573], ["Si", 0.3338, 0.5004, 0.056], ["Si", 0.4995, 0.8333, 0.057], ["Si", 0.5009, 0.3335, 0.0559], ["Si", 0.6653, 0.6659, 0.0567], ["Si", 0.833, 0.9998, 0.0569], ["Si", 0.6668, 0.1679, 0.0555], ["Si", 0.8338, 0.5012, 0.0562], ["Si", 0.0002, 0.8333, 0.057], ["Si", 0.9994, 0.3336, 0.0565], ["C", 0.1667, 0.5, 0.0701], ["C", 0.3333, 0.8333, 0.0701], ["C", 0.1667, 1.0, 0.0701], ["C", 0.3333, 0.3333, 0.0701], ["C", 0.5, 0.6667, 0.0701], ["C", 0.5, 0.1667, 0.0701], ["C", 0.6667, 0.5, 0.0701], ["C", 0.8333, 0.8333, 0.0701], ["C", 0.6667, 1.0, 0.0701], ["C", 0.8333, 0.3333, 0.0701], ["C", 0.0, 0.6667, 0.0701], ["C", 0.0, 0.1667, 0.0701], ["Si", 0.1667, 0.5, 0.1124], ["Si", 0.3333, 0.8333, 0.1124], ["Si", 0.1667, 1.0, 0.1124], ["Si", 0.3333, 0.3333, 0.1124], ["Si", 0.5, 0.6667, 0.1124], ["Si", 0.5, 0.1667, 0.1124], ["Si", 0.6667, 0.5, 0.1124], ["Si", 0.8333, 0.8333, 0.1124], ["Si", 0.6667, 1.0, 0.1124], ["Si", 0.8333, 0.3333, 0.1124], ["Si", 0.0, 0.6667, 0.1124], ["Si", 0.0, 0.1667, 0.1124], ["C", 0.1667, 0.6667, 0.1265], ["C", 0.3333, 0.0, 0.1265], ["C", 0.1667, 0.1667, 0.1265], ["C", 0.3333, 0.5, 0.1265], ["C", 0.5, 0.8333, 0.1265], ["C", 0.5, 0.3333, 0.1265], ["C", 0.6667, 0.6667, 0.1265], ["C", 0.8333, 0.0, 0.1265], ["C", 0.6667, 0.1667, 0.1265], ["C", 0.8333, 0.5, 0.1265], ["C", 0.0, 0.8333, 0.1265], ["C", 0.0, 0.3333, 0.1265], ["Si", 0.1667, 0.6667, 0.1686], ["Si", 0.3333, 0.0, 0.1686], ["Si", 0.1667, 0.1667, 0.1686], ["Si", 0.3333, 0.5, 0.1686], ["Si", 0.5, 0.8333, 0.1686], ["Si", 0.5, 0.3333, 0.1686], ["Si", 0.6667, 0.6667, 0.1686], ["Si", 0.8333, 0.0, 0.1686], ["Si", 0.6667, 0.1667, 0.1686], ["Si", 0.8333, 0.5, 0.1686], ["Si", 0.0, 0.8333, 0.1686], ["Si", 0.0, 0.3333, 0.1686], ["C", 1.0, 0.5, 0.1825], ["C", 0.1667, 0.8333, 0.1825], ["C", 0.0, 0.0, 0.1825], ["C", 0.1667, 0.3333, 0.1825], ["C", 0.3333, 0.6667, 0.1825], ["C", 0.3333, 0.1667, 0.1825], ["C", 0.5, 0.5, 0.1825], ["C", 0.6667, 0.8333, 0.1825], ["C", 0.5, 1.0, 0.1825], ["C", 0.6667, 0.3333, 0.1825], ["C", 0.8333, 0.6667, 0.1825], ["C", 0.8333, 0.1667, 0.1825], ["Si", 1.0, 0.5, 0.2248], ["Si", 0.1667, 0.8333, 0.2248], ["Si", 0.0, 0.0, 0.2248], ["Si", 0.1667, 0.3333, 0.2248], ["Si", 0.3333, 0.6667, 0.2248], ["Si", 0.3333, 0.1667, 0.2248], ["Si", 0.5, 0.5, 0.2248], ["Si", 0.6667, 0.8333, 0.2248], ["Si", 0.5, 1.0, 0.2248], ["Si", 0.6667, 0.3333, 0.2248], ["Si", 0.8333, 0.6667, 0.2248], ["Si", 0.8333, 0.1667, 0.2248], ["C", 0.1667, 0.6667, 0.2388], ["C", 0.3333, 0.0, 0.2388], ["C", 0.1667, 0.1667, 0.2388], ["C", 0.3333, 0.5, 0.2388], ["C", 0.5, 0.8333, 0.2388], ["C", 0.5, 0.3333, 0.2388], ["C", 0.6667, 0.6667, 0.2388], ["C", 0.8333, 0.0, 0.2388], ["C", 0.6667, 0.1667, 0.2388], ["C", 0.8333, 0.5, 0.2388], ["C", 0.0, 0.8333, 0.2388], ["C", 0.0, 0.3333, 0.2388], ["H", 0.1667, 0.6667, 0.2627], ["H", 0.3333, 0.0, 0.2627], ["H", 0.1667, 0.1667, 0.2627], ["H", 0.3333, 0.5, 0.2627], ["H", 0.5, 0.8333, 0.2627], ["H", 0.5, 0.3333, 0.2627], ["H", 0.6667, 0.6667, 0.2627], ["H", 0.8333, 0.0, 0.2627], ["H", 0.6667, 0.1667, 0.2627], ["H", 0.8333, 0.5, 0.2627], ["H", 0.0, 0.8333, 0.2627], ["H", 0.0, 0.3333, 0.2627], ["O", 0.9862, 0.4877, 0.9622], ["O", 0.3935, 0.7209, 0.8501], ["Si", 0.7983, 0.7906, 0.8534], ["Hf", 0.2877, 0.4092, 0.7028], ["O", 0.8948, 0.3066, 0.8609], ["N", 0.9868, 0.4279, 0.8079], ["Si", 0.0013, 0.3008, 0.7873], ["O", 0.1124, 0.0259, 0.8022], ["Si", 0.1199, 0.9643, 0.8832], ["Si", 0.9185, 0.2559, 0.7236], ["Hf", 0.3006, 0.0934, 0.7809], ["O", 0.404, 0.0786, 0.8217], ["Si", 0.3319, 0.419, 0.7782], ["O", 0.7953, 0.5039, 0.6959], ["O", 0.7229, 0.6116, 0.8599], ["N", 0.6413, 0.8229, 0.9639], ["O", 0.4915, 0.9686, 0.9643], ["O", 0.0317, 0.3039, 0.9112], ["O", 0.1605, 0.8662, 0.963], ["O", 0.1353, 0.0465, 0.9169], ["O", 0.2579, 0.0912, 0.8663], ["Si", 0.7429, 0.769, 0.943], ["O", 0.3281, 0.1728, 0.649], ["O", 0.1762, 0.4616, 0.8518], ["Hf", 0.5473, 0.9025, 0.8673], ["Hf", 0.807, 0.4122, 0.78], ["Si", 0.0218, 0.4524, 0.844], ["O", 0.9068, 0.6006, 0.9181], ["O", 0.3658, 0.5296, 0.8062], ["O", 0.4403, 0.5024, 0.8598], ["O", 0.8017, 0.2703, 0.7033], ["N", 0.3848, 0.4908, 0.7428], ["O", 0.1482, 0.3251, 0.965], ["Si", 0.5175, 0.9451, 0.7456], ["Si", 0.0453, 0.6547, 0.8941], ["Si", 0.7689, 0.728, 0.7842], ["O", 0.3859, 0.3028, 0.7841], ["O", 0.3529, 0.6709, 0.6477], ["O", 0.4908, 0.061, 0.8757], ["Si", 0.4949, 0.6679, 0.6609], ["O", 0.5005, 0.02, 0.6519], ["Hf", 0.0047, 0.1494, 0.6745], ["N", 0.455, 0.0184, 0.7711], ["O", 0.4969, 0.5239, 0.6481], ["O", 0.0798, 0.352, 0.7058], ["O", 0.8614, 0.8978, 0.9241], ["O", 0.3032, 0.9915, 0.6943], ["N", 0.8582, 0.6847, 0.6496], ["Si", 0.5212, 0.6741, 0.7401], ["O", 0.3502, 0.4787, 0.9178], ["O", 0.6417, 0.8118, 0.6492], ["O", 0.1929, 0.0255, 0.7435], ["Si", 0.5021, 0.4949, 0.9268], ["O", 0.163, 0.3279, 0.6508], ["O", 0.6673, 0.25, 0.8035], ["O", 0.7074, 0.3882, 0.9623], ["O", 0.5436, 0.4073, 0.9032], ["O", 0.8437, 0.1499, 0.9646], ["Si", 0.8322, 0.5182, 0.6609], ["O", 0.8188, 0.702, 0.9654], ["Si", 0.007, 0.8435, 0.6606], ["O", 0.6859, 0.9947, 0.7558], ["O", 0.157, 0.3253, 0.7767], ["N", 0.9009, 0.0877, 0.7161], ["O", 0.1474, 0.842, 0.6473], ["Si", 0.3458, 0.5573, 0.8411], ["Si", 0.7001, 0.3403, 0.7102], ["O", 0.1511, 0.61, 0.91], ["O", 0.3144, 0.1505, 0.9643], ["O", 0.2056, 0.1901, 0.6998], ["Si", 0.8453, 0.4564, 0.939], ["Si", 0.5487, 0.0786, 0.8041], ["O", 0.8576, 0.1548, 0.6489], ["O", 0.5955, 0.99, 0.8254], ["O", 0.6794, 0.3623, 0.7445], ["O", 0.0076, 0.5832, 0.861], ["Si", 0.1682, 0.0142, 0.9506], ["O", 0.6788, 0.7888, 0.7223], ["O", 0.8204, 0.6112, 0.7832], ["O", 0.9918, 0.9822, 0.6458], ["O", 0.8731, 0.9015, 0.7646], ["O", 0.137, 0.8288, 0.8928], ["O", 0.3465, 0.6802, 0.9629], ["O", 0.0314, 0.9052, 0.6947], ["O", 0.5275, 0.99, 0.7105], ["Si", 0.5656, 0.4655, 0.8678], ["O", 0.498, 0.4775, 0.9632], ["O", 0.6895, 0.382, 0.6461], ["O", 0.9636, 0.8981, 0.8678], ["O", 0.9726, 0.5057, 0.6491], ["O", 0.6326, 0.6546, 0.92], ["Hf", 0.1884, 0.4832, 0.9335], ["O", 0.0306, 0.0204, 0.9675], ["Si", 0.9489, 0.9918, 0.7987], ["Si", 0.4985, 0.835, 0.9472], ["Si", 0.7856, 0.9461, 0.7371], ["O", 0.8017, 0.3294, 0.9154], ["O", 0.4501, 0.6225, 0.6952], ["Si", 0.4253, 0.1398, 0.8564], ["O", 0.5291, 0.3144, 0.8521], ["O", 0.5467, 0.2337, 0.6943], ["O", 0.4403, 0.7676, 0.7466], ["O", 0.7938, 0.0887, 0.9015], ["O", 0.6951, 0.8432, 0.867], ["O", 0.4904, 0.8358, 0.9126], ["O", 0.9307, 0.1328, 0.8018], ["Hf", 0.9395, 0.1031, 0.9328], ["Si", 0.8716, 0.2584, 0.8945], ["N", 0.9101, 0.3102, 0.7576], ["Si", 0.1911, 0.0321, 0.7081], ["Si", 0.4714, 0.063, 0.6854], ["N", 0.8269, 0.8309, 0.8161], ["O", 0.6091, 0.6735, 0.7719]]}, "structure_after_r2scan": {"lattice_angstrom": [[9.228, 5.328, 0.0], [-9.228, 5.328, 0.0], [0.0, 0.0, 44.807]], "sites_fractional": [["Si", 0.9964, 0.4993, 0.6117], ["Si", 0.1678, 0.8357, 0.6103], ["Si", 0.9994, 0.9982, 0.6081], ["Si", 0.1678, 0.3327, 0.6131], ["Si", 0.3332, 0.6669, 0.6104], ["Si", 0.333, 0.167, 0.6137], ["Si", 0.4984, 0.498, 0.6105], ["Si", 0.6617, 0.8296, 0.6119], ["Si", 0.499, 0.0034, 0.6145], ["Si", 0.6672, 0.3388, 0.6103], ["Si", 0.8348, 0.6691, 0.6101], ["Si", 0.8366, 0.1655, 0.6126], ["C", 0.1655, 0.666, 0.5984], ["C", 0.3349, 0.0006, 0.5981], ["C", 0.1652, 0.1669, 0.5975], ["C", 0.3314, 0.4984, 0.5972], ["C", 0.4998, 0.8372, 0.5981], ["C", 0.499, 0.3332, 0.5972], ["C", 0.6665, 0.6667, 0.5973], ["C", 0.8296, 0.9963, 0.5978], ["C", 0.6682, 0.168, 0.5998], ["C", 0.8346, 0.5028, 0.5959], ["C", 0.0006, 0.8337, 0.5957], ["C", 0.0009, 0.3344, 0.5987], ["Si", 0.1665, 0.6663, 0.5557], ["Si", 0.3342, 0.0003, 0.556], ["Si", 0.1669, 0.1672, 0.5556], ["Si", 0.3323, 0.4988, 0.5554], ["Si", 0.5001, 0.8347, 0.5559], ["Si", 0.4994, 0.3331, 0.5556], ["Si", 0.6667, 0.6665, 0.5553], ["Si", 0.8319, 0.999, 0.5554], ["Si", 0.6667, 0.1665, 0.5564], ["Si", 0.8336, 0.5006, 0.5548], ["Si", 0.0001, 0.8332, 0.5544], ["Si", 0.0003, 0.3335, 0.5561], ["C", 0.1667, 0.5, 0.5415], ["C", 0.3333, 0.8333, 0.5415], ["C", 0.1667, 1.0, 0.5415], ["C", 0.3333, 0.3333, 0.5415], ["C", 0.5, 0.6667, 0.5415], ["C", 0.5, 0.1667, 0.5415], ["C", 0.6667, 0.5, 0.5415], ["C", 0.8333, 0.8333, 0.5415], ["C", 0.6667, 1.0, 0.5415], ["C", 0.8333, 0.3333, 0.5415], ["C", 0.0, 0.6667, 0.5415], ["C", 0.0, 0.1667, 0.5415], ["Si", 0.1667, 0.5, 0.4992], ["Si", 0.3333, 0.8333, 0.4992], ["Si", 0.1667, 1.0, 0.4992], ["Si", 0.3333, 0.3333, 0.4992], ["Si", 0.5, 0.6667, 0.4992], ["Si", 0.5, 0.1667, 0.4992], ["Si", 0.6667, 0.5, 0.4992], ["Si", 0.8333, 0.8333, 0.4992], ["Si", 0.6667, 1.0, 0.4992], ["Si", 0.8333, 0.3333, 0.4992], ["Si", 0.0, 0.6667, 0.4992], ["Si", 0.0, 0.1667, 0.4992], ["C", 0.1667, 0.6667, 0.4851], ["C", 0.3333, 0.0, 0.4851], ["C", 0.1667, 0.1667, 0.4851], ["C", 0.3333, 0.5, 0.4851], ["C", 0.5, 0.8333, 0.4851], ["C", 0.5, 0.3333, 0.4851], ["C", 0.6667, 0.6667, 0.4851], ["C", 0.8333, 0.0, 0.4851], ["C", 0.6667, 0.1667, 0.4851], ["C", 0.8333, 0.5, 0.4851], ["C", 0.0, 0.8333, 0.4851], ["C", 0.0, 0.3333, 0.4851], ["Si", 0.1667, 0.6667, 0.443], ["Si", 0.3333, 0.0, 0.443], ["Si", 0.1667, 0.1667, 0.443], ["Si", 0.3333, 0.5, 0.443], ["Si", 0.5, 0.8333, 0.443], ["Si", 0.5, 0.3333, 0.443], ["Si", 0.6667, 0.6667, 0.443], ["Si", 0.8333, 0.0, 0.443], ["Si", 0.6667, 0.1667, 0.443], ["Si", 0.8333, 0.5, 0.443], ["Si", 0.0, 0.8333, 0.443], ["Si", 0.0, 0.3333, 0.443], ["C", 1.0, 0.5, 0.4291], ["C", 0.1667, 0.8333, 0.4291], ["C", 0.0, 0.0, 0.4291], ["C", 0.1667, 0.3333, 0.4291], ["C", 0.3333, 0.6667, 0.4291], ["C", 0.3333, 0.1667, 0.4291], ["C", 0.5, 0.5, 0.4291], ["C", 0.6667, 0.8333, 0.4291], ["C", 0.5, 1.0, 0.4291], ["C", 0.6667, 0.3333, 0.4291], ["C", 0.8333, 0.6667, 0.4291], ["C", 0.8333, 0.1667, 0.4291], ["Si", 1.0, 0.5, 0.3868], ["Si", 0.1667, 0.8333, 0.3868], ["Si", 0.0, 0.0, 0.3868], ["Si", 0.1667, 0.3333, 0.3868], ["Si", 0.3333, 0.6667, 0.3868], ["Si", 0.3333, 0.1667, 0.3868], ["Si", 0.5, 0.5, 0.3868], ["Si", 0.6667, 0.8333, 0.3868], ["Si", 0.5, 1.0, 0.3868], ["Si", 0.6667, 0.3333, 0.3868], ["Si", 0.8333, 0.6667, 0.3868], ["Si", 0.8333, 0.1667, 0.3868], ["C", 0.1667, 0.6667, 0.3728], ["C", 0.3333, 0.0, 0.3728], ["C", 0.1667, 0.1667, 0.3728], ["C", 0.3333, 0.5, 0.3728], ["C", 0.5, 0.8333, 0.3728], ["C", 0.5, 0.3333, 0.3728], ["C", 0.6667, 0.6667, 0.3728], ["C", 0.8333, 0.0, 0.3728], ["C", 0.6667, 0.1667, 0.3728], ["C", 0.8333, 0.5, 0.3728], ["C", 0.0, 0.8333, 0.3728], ["C", 0.0, 0.3333, 0.3728], ["H", 0.1667, 0.6667, 0.3489], ["H", 0.3333, 0.0, 0.3489], ["H", 0.1667, 0.1667, 0.3489], ["H", 0.3333, 0.5, 0.3489], ["H", 0.5, 0.8333, 0.3489], ["H", 0.5, 0.3333, 0.3489], ["H", 0.6667, 0.6667, 0.3489], ["H", 0.8333, 0.0, 0.3489], ["H", 0.6667, 0.1667, 0.3489], ["H", 0.8333, 0.5, 0.3489], ["H", 0.0, 0.8333, 0.3489], ["H", 0.0, 0.3333, 0.3489], ["Si", 0.9964, 0.4962, 0.9994], ["Si", 0.1657, 0.8355, 0.9996], ["Si", 0.0037, 0.0021, 0.0038], ["Si", 0.1631, 0.3295, 0.001], ["Si", 0.3353, 0.6661, 0.0003], ["Si", 0.334, 0.1653, 0.0008], ["Si", 0.4986, 0.4948, 0.9991], ["Si", 0.6623, 0.8301, 0.0013], ["Si", 0.4985, 0.9953, 0.9996], ["Si", 0.674, 0.3413, 0.9978], ["Si", 0.8298, 0.6722, 0.0007], ["Si", 0.834, 0.1624, 0.9998], ["C", 0.1656, 0.6658, 0.0117], ["C", 0.334, 0.9986, 0.014], ["C", 0.17, 0.1687, 0.0158], ["C", 0.3328, 0.4982, 0.0133], ["C", 0.4981, 0.8318, 0.0153], ["C", 0.5027, 0.3314, 0.0129], ["C", 0.6615, 0.6629, 0.0148], ["C", 0.8329, 0.9969, 0.0147], ["C", 0.667, 0.1678, 0.0116], ["C", 0.8358, 0.5053, 0.0135], ["C", 0.0002, 0.8329, 0.015], ["C", 0.9975, 0.3322, 0.0144], ["Si", 0.1663, 0.6666, 0.0556], ["Si", 0.3336, 0.9996, 0.0561], ["Si", 0.1677, 0.1675, 0.0571], ["Si", 0.3337, 0.4999, 0.0559], ["Si", 0.4995, 0.8327, 0.0567], ["Si", 0.5008, 0.3328, 0.0557], ["Si", 0.6652, 0.6655, 0.0564], ["Si", 0.8331, 0.9993, 0.0566], ["Si", 0.6665, 0.1672, 0.0552], ["Si", 0.8337, 0.5009, 0.0559], ["Si", 1.0, 0.8328, 0.0567], ["Si", 0.9992, 0.3331, 0.0562], ["C", 0.1667, 0.5, 0.0701], ["C", 0.3333, 0.8333, 0.0701], ["C", 0.1667, 1.0, 0.0701], ["C", 0.3333, 0.3333, 0.0701], ["C", 0.5, 0.6667, 0.0701], ["C", 0.5, 0.1667, 0.0701], ["C", 0.6667, 0.5, 0.0701], ["C", 0.8333, 0.8333, 0.0701], ["C", 0.6667, 1.0, 0.0701], ["C", 0.8333, 0.3333, 0.0701], ["C", 0.0, 0.6667, 0.0701], ["C", 0.0, 0.1667, 0.0701], ["Si", 0.1667, 0.5, 0.1124], ["Si", 0.3333, 0.8333, 0.1124], ["Si", 0.1667, 1.0, 0.1124], ["Si", 0.3333, 0.3333, 0.1124], ["Si", 0.5, 0.6667, 0.1124], ["Si", 0.5, 0.1667, 0.1124], ["Si", 0.6667, 0.5, 0.1124], ["Si", 0.8333, 0.8333, 0.1124], ["Si", 0.6667, 1.0, 0.1124], ["Si", 0.8333, 0.3333, 0.1124], ["Si", 0.0, 0.6667, 0.1124], ["Si", 0.0, 0.1667, 0.1124], ["C", 0.1667, 0.6667, 0.1265], ["C", 0.3333, 0.0, 0.1265], ["C", 0.1667, 0.1667, 0.1265], ["C", 0.3333, 0.5, 0.1265], ["C", 0.5, 0.8333, 0.1265], ["C", 0.5, 0.3333, 0.1265], ["C", 0.6667, 0.6667, 0.1265], ["C", 0.8333, 0.0, 0.1265], ["C", 0.6667, 0.1667, 0.1265], ["C", 0.8333, 0.5, 0.1265], ["C", 0.0, 0.8333, 0.1265], ["C", 0.0, 0.3333, 0.1265], ["Si", 0.1667, 0.6667, 0.1686], ["Si", 0.3333, 0.0, 0.1686], ["Si", 0.1667, 0.1667, 0.1686], ["Si", 0.3333, 0.5, 0.1686], ["Si", 0.5, 0.8333, 0.1686], ["Si", 0.5, 0.3333, 0.1686], ["Si", 0.6667, 0.6667, 0.1686], ["Si", 0.8333, 0.0, 0.1686], ["Si", 0.6667, 0.1667, 0.1686], ["Si", 0.8333, 0.5, 0.1686], ["Si", 0.0, 0.8333, 0.1686], ["Si", 0.0, 0.3333, 0.1686], ["C", 1.0, 0.5, 0.1825], ["C", 0.1667, 0.8333, 0.1825], ["C", 0.0, 0.0, 0.1825], ["C", 0.1667, 0.3333, 0.1825], ["C", 0.3333, 0.6667, 0.1825], ["C", 0.3333, 0.1667, 0.1825], ["C", 0.5, 0.5, 0.1825], ["C", 0.6667, 0.8333, 0.1825], ["C", 0.5, 1.0, 0.1825], ["C", 0.6667, 0.3333, 0.1825], ["C", 0.8333, 0.6667, 0.1825], ["C", 0.8333, 0.1667, 0.1825], ["Si", 1.0, 0.5, 0.2248], ["Si", 0.1667, 0.8333, 0.2248], ["Si", 0.0, 0.0, 0.2248], ["Si", 0.1667, 0.3333, 0.2248], ["Si", 0.3333, 0.6667, 0.2248], ["Si", 0.3333, 0.1667, 0.2248], ["Si", 0.5, 0.5, 0.2248], ["Si", 0.6667, 0.8333, 0.2248], ["Si", 0.5, 1.0, 0.2248], ["Si", 0.6667, 0.3333, 0.2248], ["Si", 0.8333, 0.6667, 0.2248], ["Si", 0.8333, 0.1667, 0.2248], ["C", 0.1667, 0.6667, 0.2388], ["C", 0.3333, 0.0, 0.2388], ["C", 0.1667, 0.1667, 0.2388], ["C", 0.3333, 0.5, 0.2388], ["C", 0.5, 0.8333, 0.2388], ["C", 0.5, 0.3333, 0.2388], ["C", 0.6667, 0.6667, 0.2388], ["C", 0.8333, 0.0, 0.2388], ["C", 0.6667, 0.1667, 0.2388], ["C", 0.8333, 0.5, 0.2388], ["C", 0.0, 0.8333, 0.2388], ["C", 0.0, 0.3333, 0.2388], ["H", 0.1667, 0.6667, 0.2627], ["H", 0.3333, 0.0, 0.2627], ["H", 0.1667, 0.1667, 0.2627], ["H", 0.3333, 0.5, 0.2627], ["H", 0.5, 0.8333, 0.2627], ["H", 0.5, 0.3333, 0.2627], ["H", 0.6667, 0.6667, 0.2627], ["H", 0.8333, 0.0, 0.2627], ["H", 0.6667, 0.1667, 0.2627], ["H", 0.8333, 0.5, 0.2627], ["H", 0.0, 0.8333, 0.2627], ["H", 0.0, 0.3333, 0.2627], ["O", 0.9857, 0.4814, 0.9618], ["O", 0.3966, 0.7024, 0.85], ["Si", 0.8041, 0.7772, 0.8541], ["Hf", 0.2928, 0.3978, 0.7035], ["O", 0.896, 0.2921, 0.8606], ["N", 0.9977, 0.4127, 0.8079], ["Si", 0.0078, 0.2822, 0.7878], ["O", 0.1166, 0.0051, 0.8021], ["Si", 0.1261, 0.9537, 0.883], ["Si", 0.9221, 0.2358, 0.7244], ["Hf", 0.305, 0.0755, 0.7811], ["O", 0.4113, 0.0669, 0.822], ["Si", 0.335, 0.3984, 0.7785], ["O", 0.7998, 0.4885, 0.6959], ["O", 0.7308, 0.5986, 0.8607], ["N", 0.6436, 0.8207, 0.9632], ["O", 0.488, 0.9613, 0.9637], ["O", 0.0305, 0.2908, 0.9109], ["O", 0.1602, 0.8606, 0.9629], ["O", 0.139, 0.035, 0.9165], ["O", 0.2647, 0.0801, 0.8661], ["Si", 0.7416, 0.7616, 0.9425], ["O", 0.333, 0.1703, 0.6483], ["O", 0.1799, 0.4424, 0.8529], ["Hf", 0.5491, 0.8847, 0.8671], ["Hf", 0.8145, 0.3945, 0.7807], ["Si", 0.0278, 0.4364, 0.8442], ["O", 0.909, 0.5909, 0.9169], ["O", 0.3628, 0.5075, 0.8065], ["O", 0.4479, 0.4866, 0.8593], ["O", 0.8098, 0.2546, 0.7033], ["N", 0.3935, 0.4765, 0.7435], ["O", 0.1502, 0.3201, 0.965], ["Si", 0.5214, 0.9279, 0.7459], ["Si", 0.0481, 0.6423, 0.8933], ["Si", 0.7773, 0.7112, 0.7852], ["O", 0.392, 0.2848, 0.7842], ["O", 0.3498, 0.6656, 0.6467], ["O", 0.4954, 0.0454, 0.8759], ["Si", 0.4884, 0.6584, 0.6604], ["O", 0.5024, 0.0095, 0.6515], ["Hf", 0.0083, 0.146, 0.6735], ["N", 0.4605, 0.0027, 0.7714], ["O", 0.4952, 0.5181, 0.6469], ["O", 0.0832, 0.3352, 0.7063], ["O", 0.8621, 0.8883, 0.9233], ["O", 0.3073, 0.9816, 0.6931], ["N", 0.8581, 0.6771, 0.6496], ["Si", 0.5272, 0.6587, 0.744], ["O", 0.3491, 0.4629, 0.9164], ["O", 0.6362, 0.8033, 0.6489], ["O", 0.2041, 0.0177, 0.7431], ["Si", 0.5024, 0.4859, 0.9266], ["O", 0.1639, 0.3221, 0.6502], ["O", 0.6749, 0.2324, 0.8038], ["O", 0.7068, 0.3817, 0.9617], ["O", 0.5505, 0.3988, 0.9043], ["O", 0.8428, 0.1467, 0.9641], ["Si", 0.8315, 0.51, 0.6608], ["O", 0.8173, 0.6946, 0.9649], ["Si", 0.0069, 0.8346, 0.6609], ["O", 0.6905, 0.9779, 0.7552], ["O", 0.1606, 0.3025, 0.7756], ["N", 0.9035, 0.0682, 0.7156], ["O", 0.1467, 0.8361, 0.6466], ["Si", 0.3485, 0.5381, 0.8415], ["Si", 0.7091, 0.3251, 0.7104], ["O", 0.1533, 0.5974, 0.9094], ["O", 0.3139, 0.1459, 0.964], ["O", 0.2096, 0.1779, 0.6989], ["Si", 0.8457, 0.4485, 0.9386], ["Si", 0.553, 0.0623, 0.8044], ["O", 0.8607, 0.1499, 0.6483], ["O", 0.5974, 0.9708, 0.8256], ["O", 0.69, 0.3463, 0.7448], ["O", 0.0132, 0.5692, 0.8604], ["Si", 0.1692, 0.0083, 0.9504], ["O", 0.6783, 0.7651, 0.7238], ["O", 0.8296, 0.5959, 0.7828], ["O", 0.9923, 0.975, 0.6462], ["O", 0.877, 0.8832, 0.7651], ["O", 0.1418, 0.8163, 0.8916], ["O", 0.3471, 0.6724, 0.9625], ["O", 0.036, 0.891, 0.6951], ["O", 0.5257, 0.9681, 0.7105], ["Si", 0.5734, 0.4525, 0.8685], ["O", 0.496, 0.4729, 0.9631], ["O", 0.6875, 0.377, 0.6458], ["O", 0.9697, 0.8889, 0.8679], ["O", 0.9708, 0.4979, 0.6483], ["O", 0.6298, 0.6471, 0.9196], ["Hf", 0.1908, 0.4717, 0.9329], ["O", 0.031, 0.0154, 0.967], ["Si", 0.9541, 0.974, 0.7994], ["Si", 0.497, 0.8277, 0.947], ["Si", 0.7896, 0.9271, 0.737], ["O", 0.8038, 0.3212, 0.9151], ["O", 0.4393, 0.6064, 0.694], ["Si", 0.4324, 0.1266, 0.8567], ["O", 0.5395, 0.3013, 0.8533], ["O", 0.5559, 0.2187, 0.6943], ["O", 0.4438, 0.7505, 0.7483], ["O", 0.7893, 0.0764, 0.9014], ["O", 0.6993, 0.829, 0.8671], ["O", 0.4876, 0.8218, 0.9125], ["O", 0.9369, 0.115, 0.8025], ["Hf", 0.934, 0.0915, 0.9327], ["Si", 0.8701, 0.2463, 0.8943], ["N", 0.9148, 0.2906, 0.7583], ["Si", 0.1958, 0.0213, 0.7077], ["Si", 0.4759, 0.0477, 0.6856], ["N", 0.8341, 0.8139, 0.8168], ["O", 0.6144, 0.6565, 0.7748]]}, "definitions": "The barrier for holes is the channel's valence edge less the insulator's, and that for electrons is the insulator's conduction edge less the channel's. By our own rule, the glass's valence edge passes over one filled level for every 20 anions, which in oxides usually puts it 0.2 to 0.7 eV under the highest, and with nitrogen can put it further. Its conduction edge passes over up to as many empty levels that are spread over fewer than ten atoms.", "run_times": ["r²SCAN and HSE06 on the channel's crystal (8 atoms): 8 s on 16 vCPUs (Intel Xeon).", "melt, quench and vibrations of the glass with PET-MAD, 6 runs (116 atoms): 3,209 to 3,481 s each on 4 vCPUs (AMD EPYC).", "r²SCAN relaxation of the glass in the DFT code, 6 runs (116 atoms): 228 to 942 s each on 16 vCPUs (AMD EPYC, Intel Xeon).", "levels of the glass in the DFT code, once with HSE06 and twice with dielectric-dependent PBE0, 6 runs (116 atoms): 462 to 1,252 s each on 16 vCPUs (AMD EPYC, Intel Xeon).", "melt and quench of the insulator on the channel with PET-MAD, 10 runs (281 atoms): 629 to 1,725 s each on 16 vCPUs (AMD EPYC, Intel Xeon).", "r²SCAN relaxation of the stack in the DFT code, 10 runs (377 atoms): 152 to 531 s each on 16 vCPUs (AMD EPYC, Intel Xeon)."]}